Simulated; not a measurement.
{"material": "Fm-3m Ni(100) on P6/mmm YSi₂(10-10)", "family": "joints between two conductors", "design": {"substrate": "YSi2 P6/mmm", "film": "Ni", "fit": 1}, "method": "One abrupt interface between two stoichiometric slabs in vacuum, at 0 K, with the film strained to the substrate. Each crystal was relaxed beforehand in r²SCAN+rVV10 in VASP. The learned potential PET-MAD ranked its faces and endings, and with D3 chose the arrangement, and but for a ferromagnet set the film's thinning and inner displacements and each slab's far face, which DFT holds as they are. r²SCAN+rVV10 in our DFT code (PAW, 480 eV, dipole correction) relaxed up to 6 Å on each side of the interface, and the same atoms of each slab alone, for up to three pairs of endings. The values are those of the pair with the highest work of separation less what its two cuts cost in the potential.", "check_against_measurements": {"summary": "The works were compared with published values for 30 pairs. The 6 pairs of solid elements, whose values rest on estimated surface energies, were 0.27 J/m² off (root mean square), but the 24 of a metal on a carbide, nitride or boride, mostly measured as liquid drops and then raised by 28% (the median by which the solid metals' calculated surface energies exceed their liquids' measured surface tensions), were 1.3 J/m² too high on average, and their differences hardly beat predicting none (1.15 against 1.26 J/m²). The work functions of 41 faces, nearly all of elements, were 0.31 eV off, and 0.11 eV too low on average. Works between other compounds, and the distance, are unchecked. About a fifth of the library was added after this comparison: most of its magnets, ordered alloys and semimetals, every crystal of over 24 atoms, and those with Pr, Nd or a noble gas.", "properties": {"work of separation": {"bar": "missed, with an error in a change of 1.18 J/m², against a bar of 0.45 and 1.44 for predicting no change", "least_change_taken_as_resolved": "1.45 J/m²"}, "contact potential": {"bar": "missed, with an error in a change of 0.41 eV, against a bar of 0.30 and 0.82 for predicting no change", "least_change_taken_as_resolved": "0.45 eV"}}}, "warnings": ["Nothing tests whether the two crystals would react, or whether this interface could be grown. Other faces, endings or oxygen contents can give very different values."], "substrate": {"formula": "YSi2", "space_group": "P6/mmm", "lattice_lengths_A": [4.067, 4.067, 3.975], "face": "(10-10)", "cells_in_the_ending": 1, "outer_planes_before_relaxing": "Si, Y at 1.2 Å, Si at 2.3 Å", "bare_work_function_eV": 4.57}, "film": {"formula": "Ni", "space_group": "Fm-3m", "lattice_lengths_A": [3.469, 3.469, 3.469], "face": "(100)", "cells_in_the_ending": 1, "outer_planes_before_relaxing": "Ni, Ni at 1.7 Å", "bare_work_function_eV": 4.96}, "fit": "5 cells of Ni(100) on 2 of YSi₂(10-10), with [031] along [1-213], in 32.3 Å² and 59 atoms; the film is strained by +4.9% and +2.5% in the plane and −4.0% along its normal", "values": {"work_of_separation_J_per_m2": 4.14, "shortest_distance_across_A": 2.15, "contact_potential_eV": 0.38}, "standard_errors": {}, "definitions": {"work_of_separation_J_per_m2": "The energy to part the interface into two relaxed slabs, with the film still strained.", "shortest_distance_across_A": "The shortest distance between an atom of the substrate and one of the film.", "contact_potential_eV": "The film's work function less the substrate's, on the bare faces that join."}, "search": ["the learned potential PET-MAD, with D3's dispersion, relaxed 32 placings, and has a work of separation of 4.62 J/m² for this one", "YSi₂ ends, before relaxing and in one cell of its face, in Si, Y at 1.2 Å, Si at 2.3 Å", "in the search, ferromagnetic Ni kept its bulk's structure throughout"], "other_endings": [], "bonding": "shortest distance across 2.15 Å (Ni–Si, the film's atom first); contacts within 1.17 times their covalent radii and 0.7 Å of both atoms' shortest: Ni–Si 24.7 per nm² at 2.15–2.42 Å, Ni–Y 6.2 per nm² at 2.82 Å", "structure": {"cell_A": [[3.975, 4.067, 0.0], [-3.975, 4.067, 0.0], [0.0, 0.0, 38.4]], "symbols": "Si Y Si Si Y Si Si Y Si Si Y Si Si Y Si Si Y Si Si Y Si Si Y Si Ni Ni Ni Ni Ni Ni Ni Ni Ni Ni Ni Ni Ni Ni Ni Ni Ni Ni Ni Ni Ni Ni Ni Ni Ni Ni Ni Ni Ni Ni Ni Ni Ni Ni Ni", "substrate_atoms": 24, "positions_from_the_learned_potential_A": [[1.99, 4.06, 7.15], [0.0, 2.03, 8.24], [-1.99, 4.06, 9.43], [-1.99, 6.1, 10.63], [-0.0, 8.13, 11.83], [1.99, 2.03, 12.95], [1.99, 4.07, 14.12], [-0.0, 2.04, 15.21], [-2.0, 4.06, 16.45], [1.79, 2.0, 17.66], [-0.06, 7.76, 18.75], [1.3, 1.75, 19.94], [-1.99, 4.06, 7.15], [0.0, 6.1, 8.24], [1.99, 4.06, 9.43], [1.99, 6.1, 10.63], [-0.0, 4.07, 11.83], [-1.99, 2.03, 12.95], [-1.99, 4.07, 14.12], [-0.0, 6.1, 15.27], [2.0, 4.06, 16.47], [-1.81, 2.05, 17.65], [0.04, 4.4, 18.71], [-1.34, 2.33, 19.95], [-0.42, 0.82, 31.25], [0.37, 7.32, 29.58], [-0.42, 0.82, 27.92], [0.37, 7.32, 26.26], [-0.42, 0.82, 24.59], [0.37, 7.32, 22.93], [-0.42, 0.82, 21.26], [-2.01, 4.07, 31.25], [-1.22, 2.44, 29.58], [-2.01, 4.07, 27.92], [-1.22, 2.44, 26.26], [-2.01, 4.07, 24.59], [-1.22, 2.44, 22.93], [-2.01, 4.07, 21.26], [-1.22, 6.51, 31.25], [-0.42, 4.88, 29.58], [-1.22, 6.51, 27.92], [-0.42, 4.88, 26.26], [-1.22, 6.51, 24.59], [-0.42, 4.88, 22.93], [-1.22, 6.51, 21.26], [1.17, 5.7, 31.25], [1.96, 4.07, 29.58], [1.17, 5.7, 27.92], [1.96, 4.07, 26.26], [1.17, 5.7, 24.59], [1.96, 4.07, 22.93], [1.17, 5.7, 21.26], [0.37, 3.26, 31.25], [1.17, 1.63, 29.58], [0.37, 3.26, 27.92], [1.17, 1.63, 26.26], [0.37, 3.26, 24.59], [1.17, 1.63, 22.93], [0.37, 3.26, 21.26]], "relaxed_positions_A": [[1.99, 4.06, 7.15], [0.0, 2.03, 8.24], [-1.99, 4.06, 9.43], [-1.99, 6.1, 10.63], [-0.0, 8.13, 11.83], [1.99, 2.03, 12.95], [1.99, 4.07, 14.12], [-0.0, 2.03, 15.21], [-1.99, 4.06, 16.43], [1.81, 2.02, 17.64], [-0.05, 7.82, 18.69], [1.35, 1.81, 19.96], [-1.99, 4.06, 7.15], [0.0, 6.1, 8.24], [1.99, 4.06, 9.43], [1.99, 6.1, 10.63], [-0.0, 4.07, 11.83], [-1.99, 2.03, 12.95], [-1.99, 4.07, 14.12], [0.0, 6.1, 15.26], [1.99, 4.06, 16.44], [-1.82, 2.04, 17.63], [0.03, 4.36, 18.68], [-1.39, 2.26, 19.96], [-0.42, 0.82, 31.24], [0.38, 7.32, 29.58], [-0.42, 0.82, 27.91], [0.38, 7.32, 26.25], [-0.42, 0.82, 24.58], [0.4, 7.34, 22.97], [-0.4, 0.77, 21.27], [-2.01, 4.07, 31.24], [-1.21, 2.44, 29.58], [-2.01, 4.07, 27.91], [-1.21, 2.44, 26.25], [-2.01, 4.07, 24.62], [-1.24, 2.45, 22.94], [-2.01, 4.07, 21.16], [-1.21, 6.51, 31.24], [-0.42, 4.88, 29.58], [-1.21, 6.51, 27.91], [-0.42, 4.88, 26.25], [-1.22, 6.51, 24.59], [-0.44, 4.87, 22.97], [-1.1, 6.58, 21.31], [1.17, 5.7, 31.24], [1.97, 4.07, 29.58], [1.17, 5.7, 27.91], [1.97, 4.07, 26.25], [1.17, 5.69, 24.59], [1.97, 4.07, 22.95], [1.06, 5.63, 21.3], [0.38, 3.26, 31.24], [1.17, 1.63, 29.58], [0.38, 3.26, 27.91], [1.17, 1.63, 26.25], [0.37, 3.25, 24.58], [1.19, 1.62, 22.94], [0.36, 3.3, 21.27]], "largest_force_eV_per_A": 0.054}, "run_times": ["structure search with the learned potential PET-MAD and D3 (59 atoms): 83 s on 16 vCPUs (AMD EPYC).", "r²SCAN+rVV10 relaxation of a slab in our DFT code, 3 runs (24 to 59 atoms): 23 to 346 s each on 16 vCPUs (AMD EPYC).", "r²SCAN+rVV10 single point of a slab in our DFT code, 3 runs (24 to 59 atoms): 14 to 247 s each on 16 vCPUs (AMD EPYC)."]}